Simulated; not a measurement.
{"formula": "SrMoO4", "space_group": "I4_1/a", "property": "spin–orbit splittings at the band edges", "method": {"name": "r²SCAN with spin–orbit coupling", "program": "dft", "known_error": "In our tests on 11 semiconductors with no atom heavier than tellurium, r²SCAN's split-off energies were typically 5% under the measured ones (in Carrier and Wei, arXiv:cond-mat/0403409), while its gaps are usually too narrow, and its spin splittings have had only one test against measurement (Sakano et al., arXiv:1205.3005)."}, "notes": ["The bands, and so the gap, were made self-consistent with spin–orbit coupling, with no atom moved.", "The crystal has an inversion, which with time reversal keeps every level twofold, so no band's spins are split.", "The remaining notes are on the crystal's structure and ground state.", "In a wide-gap oxide of Ti, V, Nb, Ta, Mo or W, the gap in r²SCAN is typically 0 to 15% below the measured edge of absorption, by our tests."], "caution": "The crystal's structure or ground state is in some doubt; see the notes after the results.", "values": {"r²SCAN_gap_without_the_coupling_eV": 4.16, "r²SCAN_gap_with_the_coupling_eV": 4.16, "valence_top_at": "Γ", "conduction_bottom_at": "Γ", "valence_spin_splitting_meV": 0, "valence_spin_splitting_coefficient_α_eV_Å": 0, "conduction_spin_splitting_meV": 0, "conduction_spin_splitting_coefficient_α_eV_Å": 0}, "structure": {"origin_choice": 2, "cell": {"a": 5.411, "c": 11.987}, "sites": [["Sr", "4a", 0, 0.25, 0.125], ["Mo", "4b", 0, 0.25, 0.625], ["O", "16f", 0.138, 0.0137, 0.7065]], "relaxed_in": "r²SCAN", "starting_structure": "a measured one from the Crystallography Open Database"}, "ground_state": {"method": "r²SCAN", "program": "dft", "energy_above_hull_meV_per_atom": 0, "magnetic_order": "none"}, "notes_on_the_results": {"notes": ["Without the coupling, the valence edge at Γ has three levels within 290 meV. With it, the second pair of levels there lies 13 meV lower than the first, and the third 297 meV lower. The closest fit to one threefold level has a split-off energy of 19 meV. That doesn't count as a value, since unrelated levels can fit so small an energy by chance.", "Without the coupling, the conduction edge isn't a threefold level that lies clear of the other bands, so it gets no split-off energy.", "The remaining notes are on the crystal's structure and ground state.", "Learned potentials relaxed some other structures of this formula and put them higher, and DFT didn't calculate them, so one may still be lower."]}, "run_times": {"this_property": ["r²SCAN+SOC single point with band energies (12 atoms, 75 k-points, with a search for the band edges): 41 s on 16 vCPUs (Intel Xeon)."]}}